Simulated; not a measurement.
{"formula": "PtAlTeO6", "space_group": "P4_2nm", "property": "optical response and colour of a metal", "method": {"name": "r²SCAN", "program": "dft", "known_error": "In our tests on 21 metals, its reflectance near 633 nm missed the measured one by 4 percentage points in the median, but by 19 to 28 in copper, TiN and AuAl₂, and in an earlier test by 38 in VN."}, "notes": ["The spectrum is that of independent particles, without local fields or spin–orbit coupling. The free electrons' damping isn't calculated, but taken as 0.1 eV. The transitions between bands are smeared by 0.1 eV, and their lifetimes, which would smooth peaks and dips, are left out.", "A reflectance is a flat surface's at normal incidence, and the colour is that of its mirror reflection in daylight. They and ε are means over polarisations. The film is free-standing and has that mean ε, and the sunlight is AM1.5G. The sphere is far smaller than the wavelength, and a value for a range is a mean over photon energy. The dip is the lowest clear local minimum from 390 to 750 nm, and its place is only rough.", "The lowest plasmon is taken as the first energy at which ε₁ rises through zero with an ε₂ under 2, or under 5 if that zero is sharp. The strongest peak of energy loss can lie far higher. Over 8 eV ε₁ often grazes zero, so the plasmon can be many eV wide, and another zero could have counted. Its energy hasn't been tested against measurement."], "values": {"unscreened_plasma_energy_of_free_electrons_eV": 2.17, "least_unscreened_plasma_energy_over_polarisations_eV": 1.06, "polarisation_of_plasmon_and_onset": "across c", "lowest_plasmon_eV": 19.51, "interband_onset_eV": null, "reflectance_percent": {"450 nm": 16, "550 nm": 10, "633 nm": 11, "650 nm": 13}, "permittivity_at_633_nm": {"ε1": 2.1, "ε2": 1.4}, "dip_in_reflectance": {"wavelength_nm": 580, "reflectance_percent": 9}, "interband_ε2": {"0.5 eV": 6.2, "0.75 eV": 9.2, "1 eV": 8.9, "1.25 eV": 3.3, "1.5 eV": 3.3, "2 eV": 1.2, "3 eV": 1.4, "5 eV": 3.4}, "colour_CIELAB": {"L*": 39, "a*": 3, "b*": -12, "C*": 12}, "sunlight_absorbed_by_an_opaque_piece_percent": 75, "daylight_through_a_10_nm_film_percent": 88, "width_of_hyperbolic_range_eV": 0.0, "absorption_of_a_small_sphere_in_water_um2_per_um3": {"400 to 700 nm": 7.3, "700 to 1350 nm": 17}, "mean_interband_ε2_from_800_to_2500_nm": 6.1}, "structure": {"cell": {"a": 4.611, "c": 9.218}, "sites": [["Pt", "2a", 0, 0, 0], ["Al", "2a", 0, 0, 0.3334], ["Te", "2a", 0, 0, 0.6658], ["O", "4c", 0.187, 0.187, 0.1752], ["O", "4c", 0.1897, 0.1897, 0.4941], ["O", "4c", 0.2007, 0.2007, 0.8336]], "relaxed_in": "r²SCAN", "starting_structure": "a calculated one from the Alexandria database"}, "ground_state": {"method": "r²SCAN", "program": "dft", "energy_above_hull_meV_per_atom": 127, "magnetic_order": "none"}, "notes_on_the_results": {"notes": ["The free electrons' plasma energy is 2.17 eV (2.6 across c and 1.1 along c). The plasmon is given for light polarised across c, where the crystal conducts best. That polarisation's ε₁ first rises through zero at 1.44 eV, but with an ε₂ of 2.7 that is too damped to count as a plasmon. With such a loss a zero counts only if its width is under a fifth of its energy, and this one's width is 0.38 eV. The lowest zero that is sharp, or has little loss, is the plasmon at 19.51 eV.", "Up to 8 eV, the mean ε₂ of the transitions between bands has local peaks of 11 at 0.9 eV, 5.2 at 4.6 eV and 7.3 at 6.1 eV. For light polarised across c, the ε₂ of the transitions between bands is already over 1 at 0.3 eV, the lowest energy that is looked at, so no onset is given. But it falls under 1 higher up. Counting only energies below 5 eV, it stays there longest from 2.14 eV, and that stretch ends at 2.74 eV. A clear window, in which it stays under 1 just above the plasmon, is looked for only where the plasmon lies under 5 eV.", "At 633 nm, depending on the polarisation, it reflects 9% across c and 14% along c, a contrast of 5 points.", "Between 0.5 and 5 eV, a small sphere of it in water absorbs with its most prominent peak at 1.28 eV, where its cross-section for each volume is 25 μm² per μm³ and ε is −2.5 + 3.6i for the polarisation that absorbs most. The sphere's plasmon needs ε₁ near −3.5 and a small ε₂.", "From 0.55 eV to 1.43 eV, ε₁ is negative for one polarisation and positive for another, and that is the widest of several such stretches. But to count as hyperbolic it has to be larger in size than ε₂ in both, and no such range is 0.05 eV wide. Within that stretch it comes nearest at 0.63 eV, where ε is −7.1 + 8.3i across c and 4.3 + 4.8i along c."]}, "run_times": {"this_property": ["r²SCAN single point with independent-particle optics (18 atoms, 294 k-points, 147-point k-mesh for the optics, 149 bands, k·p interpolation between the k-points): 79 s on 4 vCPUs (AMD EPYC)."]}}